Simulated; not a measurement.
{"material": "amorphous SiO₂/largely crystalline HfO₂ with an oxide layer of 75% Tb and 25% Ti", "family": "dipole layers between amorphous silica and largely crystalline hafnia", "design": {"dopant": "Ti", "codopant": "Tb", "share": 75}, "added_cations_1e14_per_cm2": {"Tb": 5.44, "Ti": 1.81}, "method": "Learned potentials made this structure. NEP89 quenched the two films, and PET-MAD relaxed them, and then, with every mass set to 25 u, melted the middle of the stack at 5000 K, held it at 3200 K for 4.5 ps, cooled it to 1400 K in 9 ps and then to 100 K, and relaxed it. r²SCAN in our DFT code at 500 eV (PAW, Γ point, dipole correction) then relaxed it for up to 12 steps, towards 0.12 eV/Å. Atoms tagged 0 stayed where the potentials put them, and those tagged 2 moved as one body. The undoped stacks' and crystalline oxides' values were calculated beforehand in our DFT code, with the same PAW files. A threshold shift is the vacuum step of a blank, which is the same stack with a layer of HfO₂, less this stack's. The learned potential is poor for open 4f shells, so it melted Y in place of Tb, and only the DFT relaxation tells the two apart. There Tb is trivalent, with its 4f electrons held in the core, so their levels are left out of the gap.", "check_against_measurements": "This method missed its check: for six elements, differences between mean shifts were 0.32 V off, where 0.25 was allowed and predicting no change gives 0.44. That supports a large change's direction, and not its size. The other quantities are unchecked. No measured shift was compared for Tb. Measured with Ti alone, in other stacks: about +0.25 V for 1 nm of its oxide (Maeng et al., Applied Physics Letters 96, 082905, 2010).", "limits": "There is no silicon channel, gate metal or fixed charge, and the layer was put at the interface by hand. The potentials have no explicit long-range electrostatics. PET-MAD's energies favour large dipoles more than r²SCAN's do, so it probably exaggerates differences between layers. The slab's free faces can set its gap. The melt's height is fixed by an assumed volume for each oxide, which the added thickness mostly repeats.", "note": "This is one small glass. Its step scatters from glass to glass by 0.6 to 1.2 V, depending on the layer, so only the mean of many is a prediction. A state's shares are as our DFT code divides it among the atoms, and another division would give other shares.", "caution": "Some of these results are doubtful; see the notes after them.", "zero_of_the_shifts": "The blank only adds HfO₂ to HfO₂, which should shift nothing, yet its vacuum step lies 0.26 ± 0.05 V from that of the stack with no layer, for an unknown cause. So the zero of these shifts is unsure by about that much, and those from the blank were mostly more negative than the measured ones. This layer's mean shift is negative from the blank and positive from the stack with no layer, so the calculation doesn't show which way it moves a threshold.", "threshold_shift_of_all_cells_V": {"mean": -0.257, "standard_error": 0.068, "cells": 128, "mean_from_the_stack_with_no_layer": 0.008}, "r2SCAN": {"vacuum_step_hafnia_less_silica_eV": -1.885, "slab_gap_eV": 2.707, "highest_filled_state_shares": {"O": 0.95, "Si": 0.03, "Hf": 0.0, "Tb": 0.02, "Ti": 0.0}, "lowest_empty_state_shares": {"O": 0.2, "Si": 0.0, "Hf": 0.05, "Tb": 0.0, "Ti": 0.75}, "threshold_shift_V": 0.189, "largest_force_left_eV_per_angstrom": 0.107, "dopants": {"Tb": {"effective_coordination_number": 4.82, "oxygen_bond_angstrom": 2.252, "share_of_its_oxygens_on_Si": 0.8, "share_of_its_oxygens_on_Hf": 0.32}, "Ti": {"effective_coordination_number": 4.83, "oxygen_bond_angstrom": 1.895, "share_of_its_oxygens_on_Si": 0.36, "share_of_its_oxygens_on_Hf": 0.64}}, "Si_O_Si_bridges": 38, "oxygens_on_one_Si": 21, "O_O_bonds": 0}, "structure_from_the_learned_potentials": {"cell_angstrom": [10.5, 10.5, 29.0], "elements": "O O O O O Si Si O O O O O O O Si O O Si O O O Si Si Si Si O O Si O O O Si O Si O O O O O O O Si O O O Si O Si O O Si Si O O Si O Si O O Si Si O O O Si O Si O O Si O Si O O O O Hf Hf O Hf Hf O O O O O O O O Hf O O Hf Hf O Hf O Hf Hf O O O Hf O Hf Hf O Hf O Hf O O O O Hf O Hf Hf O Hf O Hf O Hf O O O O O O O O O O O O O O O Hf Hf Hf O O O Tb O Tb Tb O O Ti O O O O O Tb Ti Tb O O O O Tb", "tags": "000100001100000111100001011101001111100100100110101111101101001110011110211212212211111222212122211111211222112122121222111211122212112221212112111111111111111111111", "positions_angstrom": [[8.595, 2.858, 5.157], [7.49, 2.323, 7.467], [4.572, 2.184, 7.751], [10.07, 6.512, 13.883], [8.938, 7.068, 8.408], [7.246, 3.088, 6.058], [4.482, 1.883, 6.162], [7.182, 4.684, 6.34], [7.637, 2.82, 11.576], [2.63, 10.494, 10.279], [0.291, 10.341, 7.821], [3.583, 8.041, 5.705], [9.866, 8.601, 6.115], [5.073, 6.066, 6.269], [10.054, 2.414, 5.759], [7.27, 5.38, 10.89], [0.877, 3.984, 14.676], [4.506, 3.111, 9.179], [3.49, 4.557, 9.644], [5.875, 2.416, 5.478], [7.478, 7.368, 6.306], [3.532, 6.531, 6.309], [8.811, 2.454, 8.389], [3.166, 9.037, 14.097], [6.568, 6.095, 6.843], [8.486, 3.952, 9.079], [4.543, 8.754, 10.18], [6.876, 8.772, 14.32], [2.935, 6.519, 7.829], [0.921, 5.877, 9.331], [10.207, 0.818, 5.421], [3.209, 9.513, 6.292], [7.369, 4.61, 13.539], [10.484, 5.974, 12.39], [3.907, 8.192, 15.275], [1.231, 1.295, 14.712], [9.037, 1.164, 9.356], [2.65, 5.409, 5.495], [6.499, 6.269, 8.464], [6.691, 0.291, 11.223], [4.184, 0.282, 5.917], [2.167, 3.931, 6.036], [1.795, 8.044, 9.861], [8.343, 9.506, 7.934], [10.048, 2.59, 7.369], [7.133, 4.888, 9.32], [5.651, 1.765, 13.027], [9.527, 10.202, 8.831], [5.914, 3.879, 9.123], [0.786, 3.398, 5.333], [0.624, 2.615, 15.444], [1.17, 10.405, 15.515], [9.897, 9.051, 9.91], [3.27, 8.336, 12.672], [0.179, 7.428, 9.752], [2.064, 4.099, 7.67], [2.978, 9.146, 9.513], [1.562, 9.146, 14.543], [1.741, 9.798, 5.697], [7.907, 4.361, 12.062], [8.673, 8.107, 7.139], [3.147, 9.31, 7.895], [9.539, 4.61, 12.236], [3.815, 0.03, 13.94], [4.814, 6.84, 15.188], [3.262, 2.797, 5.631], [2.335, 5.307, 8.741], [4.117, 5.867, 14.076], [8.125, 1.043, 13.507], [7.123, 1.463, 12.31], [6.361, 7.423, 15.135], [0.245, 10.005, 6.231], [3.95, 2.684, 23.777], [4.858, 2.675, 20.188], [8.606, 6.186, 16.257], [1.508, 2.683, 23.837], [8.938, 1.008, 19.665], [2.657, 4.433, 23.412], [9.157, 7.932, 21.823], [1.189, 9.985, 18.549], [0.069, 6.182, 22.313], [9.198, 9.688, 23.773], [5.15, 6.079, 20.196], [7.247, 4.464, 17.89], [1.492, 6.003, 16.568], [0.275, 8.02, 18.179], [4.543, 3.712, 17.854], [9.197, 2.687, 23.776], [6.756, 2.685, 23.83], [2.656, 0.933, 23.411], [6.437, 0.935, 22.012], [7.879, 6.357, 19.354], [7.903, 4.434, 23.404], [3.979, 4.491, 19.62], [1.508, 9.681, 23.836], [0.071, 2.684, 22.307], [9.16, 0.941, 21.819], [8.282, 0.623, 15.482], [3.979, 0.83, 19.725], [6.316, 10.136, 15.11], [2.032, 4.145, 19.217], [8.428, 8.994, 14.708], [2.656, 7.932, 23.413], [5.259, 9.688, 20.174], [1.064, 5.962, 18.451], [5.319, 6.185, 22.303], [6.433, 4.435, 22.013], [7.904, 7.934, 23.405], [3.961, 2.587, 15.175], [6.304, 2.637, 17.792], [3.909, 0.935, 21.825], [7.815, 0.691, 17.645], [6.757, 6.185, 23.828], [3.95, 9.687, 23.782], [9.147, 7.992, 19.586], [3.908, 7.939, 21.826], [4.196, 7.855, 19.675], [7.906, 0.935, 23.402], [1.185, 0.934, 22.021], [0.072, 9.682, 22.306], [10.295, 6.244, 20.149], [8.7, 4.461, 19.581], [4.972, 5.918, 16.508], [5.319, 2.684, 22.304], [7.675, 2.604, 19.498], [10.153, 4.358, 18.239], [10.201, 2.712, 20.202], [1.183, 4.435, 22.026], [1.51, 6.182, 23.843], [3.952, 6.185, 23.779], [10.388, 9.727, 20.168], [6.758, 9.686, 23.831], [2.108, 10.272, 16.805], [2.862, 9.433, 19.462], [9.154, 4.441, 21.82], [3.906, 4.439, 21.823], [9.198, 6.184, 23.784], [7.885, 9.723, 19.916], [1.185, 7.929, 22.024], [6.594, 9.706, 18.41], [5.318, 9.686, 22.307], [6.977, 6.469, 17.409], [2.16, 1.409, 19.22], [6.435, 7.936, 22.014], [1.551, 5.664, 12.288], [3.062, 4.476, 15.883], [8.047, 8.323, 17.746], [10.019, 7.778, 15.721], [6.735, 8.706, 10.671], [4.334, 2.206, 10.449], [6.498, 8.518, 12.767], [5.104, 1.38, 14.742], [2.886, 6.471, 19.12], [6.584, 2.089, 15.857], [10.38, 1.092, 18.277], [5.234, 0.824, 18.15], [1.465, 2.832, 16.848], [4.222, 0.412, 11.563], [0.898, 2.738, 18.646], [3.415, 6.36, 12.002], [5.521, 7.98, 18.155], [10.034, 6.984, 11.198], [10.143, 10.125, 15.998], [9.495, 2.414, 15.613], [9.115, 4.633, 14.794]]}, "structure_after_r2SCAN": {"cell_angstrom": [10.5, 10.5, 29.0], "elements": "O O O O O Si Si O O O O O O O Si O O Si O O O Si Si Si Si O O Si O O O Si O Si O O O O O O O Si O O O Si O Si O O Si Si O O Si O Si O O Si Si O O O Si O Si O O Si O Si O O O O Hf Hf O Hf Hf O O O O O O O O Hf O O Hf Hf O Hf O Hf Hf O O O Hf O Hf Hf O Hf O Hf O O O O Hf O Hf Hf O Hf O Hf O Hf O O O O O O O O O O O O O O O Hf Hf Hf O O O Tb O Tb Tb O O Ti O O O O O Tb Ti Tb O O O O Tb", "tags": "000100001100000111100001011101001111100100100110101111101101001110011110211212212211111222212122211111211222112122121222111211122212112221212112111111111111111111111", "positions_angstrom": [[8.595, 2.858, 5.157], [7.49, 2.323, 7.467], [4.572, 2.184, 7.751], [10.06, 6.101, 13.626], [8.938, 7.068, 8.408], [7.246, 3.088, 6.058], [4.482, 1.883, 6.162], [7.182, 4.684, 6.34], [7.5, 2.61, 11.414], [2.456, 10.407, 10.262], [0.291, 10.341, 7.821], [3.583, 8.041, 5.705], [9.866, 8.601, 6.115], [5.073, 6.066, 6.269], [10.054, 2.414, 5.759], [7.129, 5.234, 10.889], [0.942, 3.503, 14.246], [4.49, 3.093, 9.142], [3.5, 4.562, 9.637], [5.875, 2.416, 5.478], [7.478, 7.368, 6.306], [3.532, 6.531, 6.309], [8.811, 2.454, 8.389], [3.177, 8.505, 13.687], [6.568, 6.095, 6.843], [8.468, 3.959, 9.059], [4.44, 8.764, 10.044], [6.823, 8.386, 14.061], [2.935, 6.519, 7.829], [0.88, 5.824, 9.242], [10.207, 0.818, 5.421], [3.209, 9.513, 6.292], [7.387, 4.304, 13.456], [10.418, 5.658, 12.098], [3.851, 7.683, 14.93], [1.232, 0.811, 14.215], [9.048, 1.17, 9.35], [2.65, 5.409, 5.495], [6.499, 6.269, 8.464], [6.608, 0.108, 10.94], [4.184, 0.282, 5.917], [2.167, 3.931, 6.036], [1.606, 8.039, 9.647], [8.343, 9.506, 7.934], [10.048, 2.59, 7.369], [7.102, 4.851, 9.297], [5.613, 1.445, 12.864], [9.527, 10.202, 8.831], [5.872, 3.885, 9.022], [0.786, 3.398, 5.333], [0.644, 2.121, 14.963], [1.222, 9.948, 15.06], [9.807, 9.022, 9.902], [3.309, 7.682, 12.339], [0.043, 7.371, 9.635], [2.064, 4.099, 7.67], [2.835, 9.084, 9.463], [1.57, 8.664, 14.116], [1.741, 9.798, 5.697], [7.826, 4.121, 11.942], [8.673, 8.107, 7.139], [3.147, 9.31, 7.895], [9.451, 4.323, 11.92], [3.841, -0.501, 13.578], [4.787, 6.361, 14.893], [3.262, 2.797, 5.631], [2.335, 5.307, 8.741], [4.114, 5.282, 13.869], [8.07, 0.664, 13.215], [7.06, 1.198, 12.083], [6.323, 6.976, 14.794], [0.245, 10.005, 6.231], [3.793, 2.262, 23.287], [4.731, 2.252, 19.697], [8.596, 5.824, 15.996], [1.351, 2.261, 23.347], [8.808, 0.581, 19.193], [2.501, 4.011, 22.922], [9.001, 7.51, 21.333], [1.057, 9.582, 18.019], [-0.088, 5.76, 21.823], [9.042, 9.266, 23.283], [5.005, 5.671, 19.716], [7.159, 4.047, 17.467], [1.286, 5.568, 16.108], [0.181, 7.6, 17.744], [4.407, 3.292, 17.413], [9.041, 2.265, 23.285], [6.6, 2.263, 23.34], [2.5, 0.51, 22.92], [6.281, 0.513, 21.522], [7.749, 5.947, 18.956], [7.747, 4.012, 22.914], [3.829, 4.093, 19.156], [1.351, 9.259, 23.346], [-0.086, 2.262, 21.817], [9.003, 0.519, 21.329], [8.285, 0.212, 15.155], [3.832, 0.405, 19.232], [6.265, 9.682, 14.96], [1.897, 3.735, 18.742], [8.381, 8.632, 14.419], [2.5, 7.509, 22.923], [5.109, 9.276, 19.692], [0.929, 5.534, 17.996], [5.162, 5.763, 21.813], [6.276, 4.013, 21.523], [7.747, 7.512, 22.915], [3.854, 2.046, 14.915], [6.179, 2.246, 17.423], [3.753, 0.513, 21.335], [7.753, 0.288, 17.278], [6.6, 5.763, 23.338], [3.794, 9.265, 23.292], [9.011, 7.597, 19.123], [3.752, 7.517, 21.336], [4.046, 7.444, 19.178], [7.75, 0.513, 22.912], [1.029, 0.512, 21.531], [-0.084, 9.26, 21.816], [10.154, 5.798, 19.665], [8.59, 4.038, 19.112], [4.952, 5.496, 16.236], [5.163, 2.262, 21.814], [7.54, 2.195, 19.096], [10.024, 3.901, 17.727], [10.065, 2.305, 19.723], [1.027, 4.013, 21.536], [1.353, 5.76, 23.353], [3.796, 5.763, 23.289], [10.252, 9.331, 19.669], [6.601, 9.263, 23.341], [2.156, 9.862, 16.361], [2.713, 9.01, 18.972], [8.998, 4.018, 21.33], [3.749, 4.016, 21.333], [9.042, 5.762, 23.294], [7.73, 9.311, 19.49], [1.029, 7.507, 21.534], [6.46, 9.304, 17.95], [5.162, 9.263, 21.817], [6.898, 6.066, 17.028], [2.011, 0.98, 18.779], [6.278, 7.514, 21.524], [1.456, 5.259, 11.963], [3.004, 3.99, 15.551], [7.942, 7.943, 17.346], [10.026, 7.388, 15.376], [6.615, 8.516, 10.404], [4.283, 2.237, 10.435], [6.44, 8.256, 12.51], [5.06, 0.893, 14.522], [2.782, 6.034, 18.577], [6.544, 1.68, 15.521], [10.256, 0.693, 17.804], [5.108, 0.414, 17.671], [1.416, 2.329, 16.406], [4.197, 0.286, 11.352], [0.767, 2.308, 18.166], [3.435, 5.643, 11.808], [5.406, 7.59, 17.71], [9.942, 6.817, 11.064], [10.214, 9.71, 15.652], [9.526, 1.949, 15.198], [9.202, 4.243, 14.634]]}, "notes_on_the_results": {"known_limit": "Where our DFT code holds a lanthanide's 4f shell in the core, it uses pslibrary's PAW files with an added f projector. That projector was set by agreement with VASP, so a repeat in VASP isn't wholly independent. "}, "run_times": ["melt and quench of 2 cells with the learned potential PET-MAD, 64 runs (165 atoms): 2,053 to 5,616 s each on 4 vCPUs (AMD EPYC, Intel Xeon).", "r²SCAN relaxation in our DFT code, 128 runs (165 atoms): 130 to 933 s each on 16 vCPUs (AMD EPYC, Intel Xeon).", "HSE06 single point in our DFT code, 4 runs (165 atoms): 661 to 766 s each on 16 vCPUs (AMD EPYC)."]}